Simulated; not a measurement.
{"formula": "Am2Nb2O7", "space_group": "Cmc2_1", "property": "Bader charges", "method": {"name": "r²SCAN, with Bader's analysis of the density", "program": "our DFT code", "known_error": "In our tests on over 100 crystals, our DFT code's and VASP's mean charges of an element differed by 0.01 e in the median, and by about 0.3 e at most, in perchlorates, where our DFT code's match a calculation with all the electrons."}, "notes": ["Sites are numbered by element in the order of the structure's list, and are given only where an element's atoms differ by 0.05 e or more.", "A Bader charge is not an oxidation state: in a salt it's usually smaller, and in an alloy it also counts how the atoms share the space.", "Our own script averages the atoms' charges, and gives any maximum of the density on a bond between two like atoms of a non-metal or metalloid to those atoms.", "Electrons between the atoms, as in an electride, count as an atom's unless the density has a maximum there.", "The values leave out spin–orbit coupling.", "The remaining notes are on the crystal's structure and ground state.", "Nearly all the compounds of Am from which the hull is built are copies of like elements' compounds, so a missing competing phase is likelier than usual.", "A partly filled 5f shell has several states in r²SCAN, and a calculation can end in one that is up to 0.1 eV per atom above the lowest, with another gap and another ranking of the magnetic orders. In our tests against measurement, r²SCAN bound trivalent americium too weakly, by about 0.8 eV for each Am atom, and tetravalent by 0.4. So it can make americium divalent where it really isn't.", "The ground state's moments on americium are the spins alone, without the orbital moments that spin–orbit coupling brings. In trivalent americium, the usual kind, the orbital moment cancels the spin, so americium may really have no moment.", "r²SCAN puts the filled 5f levels of americium too high and the empty ones too low, which can close a gap.", "Without a U, r²SCAN can turn an insulating oxide or halide with moments into a metal.", "r²SCAN can give a metal moments that are too large, or that the real one lacks, and can choose the wrong order."], "caution": "The crystal's structure or ground state is in some doubt; see the notes after the results.", "values": {"mean_charges_e": {"Am": 1.84, "Nb": 2.71, "O": -1.3}, "charges_of_unlike_sites_e": {"Am1": 1.76, "Am2": 1.92}, "mean_basin_volumes_Å3": {"Am": 19.4, "Nb": 9.3, "O": 13.3}}, "structure": {"cell": {"a": 4.016, "b": 26.756, "c": 5.601}, "sites": [["Am", "4a", 0, 0.0602, 0], ["Am", "4a", 0, 0.2131, 0.4286], ["Nb", "4a", 0, 0.3401, 0.4559], ["Nb", "4a", 0, 0.4466, 0.9693], ["O", "4a", 0, 0.0497, 0.4653], ["O", "4a", 0, 0.1561, 0.9705], ["O", "4a", 0, 0.2847, 0.6837], ["O", "4a", 0, 0.2942, 0.1925], ["O", "4a", 0, 0.3916, 0.7339], ["O", "4a", 0, 0.4046, 0.2565], ["O", "4a", 0, 0.4909, 0.6636]], "relaxed_in": "r²SCAN", "starting_structure": "a guess, made by putting other elements into another crystal's structure, with its cell estimated from like compounds, by learned potentials and a fit to DFT's volumes"}, "ground_state": {"method": "r²SCAN", "program": "our DFT code", "energy_above_hull_meV_per_atom": 8, "magnetic_order": "antiferromagnetic", "kind_of_order_is_decided_in_this_method": false}, "notes_on_the_results": {"notes": ["The remaining notes are on the crystal's structure and ground state.", "The magnetic order is undecided, since the lowest states are too close to rank with confidence.", "Spin–orbit coupling takes the ground state's density of states at the Fermi level from 0.52 to 0.66 per eV per atom."]}, "run_times": {"this_property": ["Our DFT code, r²SCAN single point with Bader charges (22 atoms, 405 k-points, spin-polarised): 4.2 min on 16 vCPUs (Intel Xeon)."]}}